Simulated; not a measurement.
{"formula": "BaLaAuTe3", "space_group": "Pnma", "property": "relaxed structure and formation energy", "method": {"name": "r²SCAN+rVV10", "program": "dft"}, "notes": ["A learned potential took the relaxation's first steps, and DFT finished it. No distortion of lower symmetry was looked for, except any that an order of spins or orbitals brings, so the crystal may be unstable against one.", "The values with spin–orbit coupling rest on a further run, with no atom moved. All the others leave it out.", "The hull is built from a list of measured and predicted phases of these elements, in the same method. Most of those were relaxed by a learned potential and then loosely by DFT, which in a few left the potential's cell as it was.", "In our tests the cohesive energies of 22 transition metals missed by 0.4 eV per atom on average, and a compound carries its elements' errors in proportion.", "A label such as Te1 counts that element's sites, in the structure's order.", "The formation energy is relative to bcc Ba, double hcp La, fcc Au and trigonal Te.", "Our list of phases has no other structure of this formula, so none was compared.", "Without spin–orbit coupling, a narrow gap in r²SCAN+rVV10 of a compound of Sb, Te, Hg or Tl can be too wide as well as too narrow.", "With spin–orbit coupling a gap in r²SCAN+rVV10 is usually too narrow, so it needn't be nearer the real one than the gap without."], "caution": "Some of these results are doubtful; see the notes after them.", "values": {"formation_energy_eV_per_atom": -1.528, "energy_above_hull_meV_per_atom": 0, "cohesive_energy_eV_per_atom": 4.49, "band_gap_eV": 1.11, "gap_is_direct": true, "least_direct_gap_eV": 1.11, "density_g_per_cm3": 7.05, "volume_Å3_per_atom": 33.6, "magnetic_order": "none", "formation_energy_with_spin_orbit_eV_per_atom": -1.519, "band_gap_with_spin_orbit_eV": 0.95, "least_direct_gap_with_spin_orbit_eV": 0.95, "dimensions_of_bonding": 3, "is_polar": false, "nearest_neighbours_Å": {"Au–Te": 2.76, "La–Te": 3.18, "Ba–Te": 3.48}, "neighbours": {"Ba": "8 Te at 3.48 to 4.25 Å and 2 Au at 3.93 Å [1 more Te at 4.90 Å]", "La": "6 Te (1 at 3.18, 1 at 3.19 and 4 at 3.23 Å) and 2 Au at 3.67 Å [LaTe₆ octahedron, angles 87 to 94°]", "Au": "4 Te (1 at 2.76, 1 at 2.81 and 2 at 2.84 Å) and 2 La at 3.67 Å [AuTe₄ tetrahedron, angles 106 to 113°]", "Te1": "1 Au at 2.76 Å, 2 La at 3.23 Å and 3 Ba (2 at 3.53 and 1 at 4.25 Å)", "Te2": "2 Au at 2.84 Å (107° apart), 2 La at 3.18 and 3.19 Å and 2 Ba at 3.48 Å", "Te3": "1 Au at 2.81 Å, 2 La at 3.23 Å and 3 Ba (2 at 3.52 and 1 at 3.81 Å)"}, "lowest_mixture_of_other_formulas": [{"formula": "LaTe2", "space_group": "P4bm", "share_of_atoms": 0.5, "formation_energy_eV_per_atom": -1.642, "structure_is_from": "the Materials Project"}, {"formula": "BaTe", "space_group": "Fm-3m", "share_of_atoms": 0.333, "formation_energy_eV_per_atom": -2.114, "structure_is_from": "the Materials Project"}, {"formula": "Au", "share_of_atoms": 0.167}], "energy_above_that_mixture_meV_per_atom": -2}, "structure": {"cell": {"a": 11.786, "b": 4.556, "c": 15.02}, "sites": [["Ba", "4c", 0.2368, 0.25, 0.0039], ["La", "4c", 0.4883, 0.25, 0.2468], ["Au", "4c", 0.2531, 0.25, 0.717], ["Te", "4c", 0.0709, 0.25, 0.6019], ["Te", "4c", 0.2403, 0.25, 0.3301], ["Te", "4c", 0.4474, 0.25, 0.609]], "relaxed_in": "r²SCAN+rVV10", "before_relaxation": {"source": "a calculated one from the Open Quantum Materials Database", "space_group": "Pnma", "cell": {"a": 11.855, "b": 4.585, "c": 15.186}, "sites": [["Ba", "4c", 0.2331, 0.25, 0.0048], ["La", "4c", 0.4847, 0.25, 0.2466], ["Au", "4c", 0.2543, 0.25, 0.7178], ["Te", "4c", 0.0728, 0.25, 0.6023], ["Te", "4c", 0.237, 0.25, 0.3304], ["Te", "4c", 0.4503, 0.25, 0.6107]]}}, "notes_on_the_results": {"notes": ["Through its 8 Te, Ba shares faces with 2 Ba, edges with 4 Ba, 6 La and 3 Au, and corners with 4 La and 4 Au. Through its 6 Te, La shares edges with 6 Ba, 2 La and 4 Au, and corners with 4 Ba and 2 La (La–Te–La 136°). Through its 4 Te, Au shares edges with 3 Ba and 4 La, and corners with 4 Ba and 2 Au (Au–Te–Au 107°).", "The relaxed crystal is itself among the listed phases, one from OQMD.", "No moments survive from a start with parallel spins.", "The band gap is direct, at Γ.", "Its band edges weren't searched for again with spin–orbit coupling, so its gap with that may be too wide."], "on_the_method": {"known_error": "On compounds with a large volume per atom in our tests, it missed measured formation enthalpies by 0.06 eV per atom and volumes by 1.7% on average. Its competing phases and elements may have used any of our builds. Put on one zero, their energies agreed within 0.13 meV per atom in nine of ten, but about one magnetic run in fifty ended in another state."}}, "run_times": {"relaxation_and_ground_state": ["The learned potential PET-MAD, first guess at the structure, which DFT may not use (24 atoms): 15 s on 4 vCPUs (Intel Xeon).", "r²SCAN+rVV10 single point, 2 runs (24 atoms): 13 s (12 k-points, spin-polarised) and 18 s (60 k-points) on 16 vCPUs (AMD EPYC).", "r²SCAN+rVV10 single point (24 atoms, 8 k-points): 22 s on 4 vCPUs (Intel Xeon).", "r²SCAN+rVV10 relaxation (24 atoms, 12 k-points, 7 steps): 17 s on 16 vCPUs (AMD EPYC).", "r²SCAN+rVV10 single point with band energies, 2 runs (24 atoms, 12 k-points): 14 s (bands at 7 k-points) and 24 s (bands at 36 k-points) on 16 vCPUs (AMD EPYC).", "r²SCAN+rVV10 single point with band energies (24 atoms, 12 k-points, bands at 4 k-points): 37 s on 4 vCPUs (Intel Xeon).", "r²SCAN+rVV10+SOC single point with band energies (24 atoms, 8 k-points, bands at 12 k-points): 47 s on 16 vCPUs (Intel Xeon).", "Together these used 40 vCPU-minutes."]}}